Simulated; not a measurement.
{"material": "amorphous Al₂SiO₅", "defect": "In in place of Al", "method": "These results are calculated by density functional theory, in the hybrid HSE06 unless a key names another functional. The film is modelled by 6 periodic cells, with no surface, which were chosen from 8 for a low energy, a wide gap and few dangling bonds. First the learned potential PET-MAD-S 1.6 quenched them from the melt at about 70 K/ps, with springs to keep hot anions from pairing. r²SCAN then aged each by keeping whichever of over 100 local disturbances lowered it, and r²SCAN+rVV10 relaxed it to zero stress. Plain r²SCAN then relaxed its atoms once more. Each site is a random Al atom of a cell. The film only relaxes about the defect, and isn't melted or annealed with it, so an impurity that was there during growth may be bonded otherwise. Our plane-wave PAW DFT code relaxed each charge at fixed volume and spin, first in r²SCAN (500 eV) from distorted starts and from the neighbouring charges' structures, and then in HSE06 (450 eV) from the best of those, at the k-point (¼, ¼, ¼), with Γ too for the band edges. Spin–orbit coupling and zero-point motion are left out. Charged cells have Kumagai and Oba's correction, and vertical levels that of Gake et al., both in our own code, with the film's dielectric constants from perturbation theory in r²SCAN, at Γ in one to three of its cells.", "known_error": "In our tests, mostly on vacancies, H and main-group guests in oxides and nitrides, a site's thermodynamic level in HSE06 moved by 0.05 eV in VASP at the same structures (root mean square), by 0.2 in a cell four times as large, and by 0.2 with 60% more starts, which moved a mean of six sites by 0.1. Most hardly moved, and a few by 1 eV or more. Those starts moved HSE06's vertical levels by 0.4 eV, and formation energies in both HSE06 and r²SCAN by 0.2, apart from two sites in Si₃N₄. Where we compared them, HSE06's gaps of such cells lay from about 1.5 eV under measured ones (SiO₂ and AlN) to about 1 over (Nb₂O₅), so whether a level near an edge is in a real film's gap isn't settled.", "check_against_measurements": "In HSE06, eleven vertical levels in amorphous oxides were 0.9 eV from measured absorption, photoemission and detrapping energies (root mean square), which misses our bar of 0.6, though an absorption also has the attraction that these leave out. The error in a change was 1.2 eV, against 2.1 for predicting none. HSE06's thermodynamic levels in two silicate glasses failed against redox potentials in melts: under 80% of pairs were in order, and changes were worse than predicting none. A melt compensates each charge and these cells don't, and the errors follow the defect's charge, by about 1 eV for each unit.", "warnings": ["Some of these results are doubtful; see the notes after them."], "definitions": "A level is the Fermi level at which two relaxed charges are equal in energy, whatever barrier lies between them. A vertical level keeps the atoms of its first charge, and has no attraction between electron and hole. Each method's edges are its own highest filled and lowest empty levels of the same cell with nothing added. They can be tail states, and they and the film's own traps can lie on the miscoordinated atoms that a fast quench leaves. U is the level at which a charge gains an electron less that at which it loses one. It is given only at sites where every carrier is on or beside the defect, and the spin on the In changes in both steps with no bond between anions made or broken, so its mean needn't be the difference of the mean levels. A carrier counts as spread if under about half of it lies in a sphere of 15 atoms' volume. So small a cell can't hold a shallow, hydrogen-like state. A state with no unpaired electron is spin-restricted. Each method has its own state of each charge, which is the lowest that it found, except that one with a spread carrier has to be 0.7 eV lower to count, and one with a carrier trapped elsewhere 0.5 eV. Charges that weren't tried can be lower, as the film itself can trap further carriers. A bond is any contact within 0.45 Å of the covalent radii's sum that no third atom bridges at over 80°. Formation energies have the Fermi level at the method's own valence edge, and exchange atoms with tetragonal In and fcc Al. They leave out what the glass itself gained, where undoing the defect shows a gain. If the In held all the change, its formal valence would be the charge plus 3. An atom's spin or share is that in its Voronoi cell.", "charges_tried": ["+1", "0", "−1", "−2"], "site": "4 of 6", "place_angstrom": [5.88, 5.99, 9.34], "bonds_of_the_Al_that_was_there_in_r2scan": "O at 1.68, O at 1.75, O at 1.78, O at 1.81 Å", "the_host_cells_atoms_by_number_of_bonds_in_r2scan": {"Al": {"4": 18, "5": 10}, "O": {"2": 32, "3": 38}, "Si": {"4": 14}}, "structure_before_relaxing_made_from_the_r2scan_host": {"lattice_angstrom": [[10.926, -0.213, -0.21], [-0.213, 11.129, -0.059], [-0.21, -0.06, 11.373]], "positions_angstrom": {"Al1": [10.0, 1.47, 10.23], "Al2": [3.69, 10.87, 7.32], "Al3": [9.95, 1.62, 2.02], "Al4": [9.82, 5.96, 1.42], "Al5": [1.77, 3.12, 2.97], "Al6": [2.98, 7.51, 5.76], "Al7": [1.18, 3.18, 8.48], "Al8": [6.6, 6.09, 1.2], "Al9": [0.77, 9.32, 4.86], "Al10": [3.62, 2.87, 5.67], "Al11": [2.98, 0.71, 4.6], "Al12": [1.22, 1.07, 0.78], "Al13": [10.4, 7.32, 9.22], "Al14": [5.35, 3.77, 0.96], "Al15": [4.93, 5.33, 3.99], "Al16": [-0.33, 4.64, 10.4], "Al17": [6.81, 1.08, 1.18], "Al18": [8.68, 5.69, 7.91], "Al19": [7.74, 8.17, 2.34], "Al20": [1.74, 6.27, 3.67], "Al21": [2.37, 0.58, 9.77], "Al22": [8.44, 3.48, 0.31], "Al23": [7.26, 8.4, 8.08], "Al24": [7.61, 3.24, 8.7], "Al25": [5.52, 8.25, 11.41], "Al26": [3.51, 3.66, 9.93], "Al27": [5.66, 2.2, 3.63], "O28": [5.34, 9.38, 4.23], "O29": [8.39, 2.62, 10.13], "O30": [2.82, 9.08, 6.75], "O31": [9.15, 1.38, 6.06], "O32": [2.52, 2.31, 9.28], "O33": [1.54, 7.72, 4.74], "O34": [0.38, 2.98, 6.96], "O35": [2.25, 2.08, 1.72], "O36": [2.45, 2.41, 4.42], "O37": [8.39, 6.2, 6.28], "O38": [10.24, 5.56, 8.85], "O39": [7.21, 1.9, 4.26], "O40": [5.42, 5.12, 2.27], "O41": [2.62, 6.77, 0.73], "O42": [5.22, 10.34, 6.67], "O43": [9.47, 3.7, 5.05], "O44": [3.12, 6.6, 7.2], "O45": [8.81, 3.63, 7.47], "O46": [6.91, 8.36, 6.22], "O47": [1.99, 10.75, 8.23], "O48": [2.98, 0.13, 0.08], "O49": [5.92, 7.44, 8.49], "O50": [1.88, 10.49, 4.3], "O51": [1.28, 4.69, 0.01], "O52": [6.09, 6.08, 5.01], "O53": [2.08, 4.69, 8.91], "O54": [3.59, 1.15, 6.25], "O55": [0.25, 9.55, 6.5], "O56": [8.29, 6.78, 1.36], "O57": [5.67, 6.51, 10.99], "O58": [0.54, 6.9, 2.2], "O59": [9.47, 4.91, 2.76], "O60": [1.68, 9.13, 0.89], "O61": [0.85, 8.37, 8.78], "O62": [3.99, 8.98, 11.11], "O63": [0.04, 0.26, 2.01], "O64": [6.2, 10.88, 2.12], "O65": [6.89, 9.19, 10.92], "O66": [9.0, 0.02, 10.45], "O67": [-0.01, 2.99, 3.23], "O68": [3.73, 9.89, 2.17], "O69": [4.34, 0.44, 9.05], "O70": [3.47, 6.31, 4.38], "O71": [5.65, 2.29, 1.85], "O72": [9.34, 0.54, 3.49], "O73": [4.63, 0.71, 3.82], "O74": [8.29, 2.04, 1.42], "O75": [6.45, 0.58, 10.73], "O76": [9.64, 4.75, 0.12], "O77": [10.66, 2.08, 0.48], "O78": [7.29, 4.99, 8.88], "O79": [7.94, 7.64, 3.97], "O80": [6.95, 4.37, 0.49], "O81": [-0.22, 7.35, 11.19], "O82": [8.76, 7.52, 8.55], "O83": [-0.18, 3.1, 9.56], "O84": [0.68, 0.74, 10.4], "O85": [4.88, 2.62, 10.56], "O86": [8.56, 9.61, 1.85], "O87": [3.31, 4.0, 6.83], "O88": [7.45, 10.6, 5.13], "O89": [3.81, 4.4, 0.23], "O90": [4.84, 3.52, 4.49], "O91": [6.32, 2.11, 8.43], "O92": [10.36, 9.16, 3.6], "O93": [4.47, 4.92, 8.95], "O94": [2.35, 4.79, 2.47], "O95": [0.8, 5.05, 4.48], "O96": [7.27, 10.08, 8.53], "O97": [6.11, 7.85, 1.74], "Si98": [10.36, 4.15, 3.81], "Si99": [7.41, 10.44, 10.08], "Si100": [6.18, 9.73, 5.6], "Si101": [4.96, 10.42, 3.03], "Si102": [5.49, 1.43, 9.61], "Si103": [7.39, 6.96, 5.29], "Si104": [1.37, 9.35, 7.61], "Si105": [8.31, 0.87, 4.78], "Si106": [9.75, 2.86, 6.38], "Si107": [3.23, 5.19, 7.86], "Si108": [9.76, 10.24, 2.66], "Si109": [2.5, 5.15, 0.87], "Si110": [3.16, 9.81, 0.66], "Si111": [1.21, 7.61, 0.85], "In112": [5.88, 5.99, 9.34]}}, "gap_in_hse06_ev": 5.76, "gap_in_r2scan_ev": 4.61, "levels": [{"charges": "+1/0", "above_valence_edge_in_hse06_ev": 0.71, "below_conduction_edge_in_hse06_ev": 5.05, "above_valence_edge_in_r2scan_ev": -0.06, "notes_on_hse06": ["Here the spin changes on the atoms beside the In, and hardly on the In itself."]}, {"charges": "0/−1", "above_valence_edge_in_hse06_ev": 4.66, "below_conduction_edge_in_hse06_ev": 1.1, "above_valence_edge_in_r2scan_ev": 3.66}, {"charges": "−1/−2", "above_valence_edge_in_hse06_ev": 4.9, "below_conduction_edge_in_hse06_ev": 0.86, "above_valence_edge_in_r2scan_ev": 4.01}], "vertical_levels": [{"from_charge": "+1", "to_charge": "0", "above_valence_edge_in_hse06_ev": 2.24, "below_conduction_edge_in_hse06_ev": 3.52}, {"from_charge": "0", "to_charge": "+1", "above_valence_edge_in_hse06_ev": -0.43, "below_conduction_edge_in_hse06_ev": 6.19, "notes_on_hse06": ["Here it lies within the valence band."]}, {"from_charge": "0", "to_charge": "−1", "above_valence_edge_in_hse06_ev": 6.25, "below_conduction_edge_in_hse06_ev": -0.49, "notes_on_hse06": ["Here it lies within the conduction band."]}, {"from_charge": "−1", "to_charge": "0", "above_valence_edge_in_hse06_ev": 2.89, "below_conduction_edge_in_hse06_ev": 2.87}, {"from_charge": "−1", "to_charge": "−2", "above_valence_edge_in_hse06_ev": 6.25, "below_conduction_edge_in_hse06_ev": -0.49, "notes_on_hse06": ["Here it lies within the conduction band."]}, {"from_charge": "−2", "to_charge": "−1", "above_valence_edge_in_hse06_ev": 3.08, "below_conduction_edge_in_hse06_ev": 2.68}], "u_by_charge_in_hse06_ev": {"−1": 0.24}, "states_in_hse06": [{"charge": "+1", "unpaired_electrons": 1, "carriers": "on or beside the defect", "lowest_of_the_charges_tried_at_fermi_levels": "below 0.71 eV", "formation_energy_in_r2scan_ev": 4.69, "correction_included_in_hse06_ev": 0.4, "bonds_of_the_added_In": "O at 1.98, O at 2.00, O at 2.04, O at 2.08 Å", "atoms_with_most_spin": [{"atom": "O49", "spin": 0.89, "from_the_added_atom_angstrom": 2.1, "bonds": "Al at 1.82, In at 2.08 Å"}], "other_minima": [{"uncorrected_energy_over_this_in_hse06_ev": 0.1, "unpaired_electrons": 1}], "unpaired_electrons_tried_in_either_method": [1], "starts": {"HSE06": 3, "r²SCAN": 11}, "largest_force_ev_per_angstrom": 0.038, "relaxed_positions_of_atoms_that_moved_over_0.15_angstrom": {"Al7": [1.06, 3.08, 8.35], "Al14": [5.51, 3.87, 1.1], "Al16": [-0.18, 4.62, 10.36], "Al23": [7.46, 8.58, 8.04], "Al25": [5.55, 8.39, 11.55], "Al26": [3.32, 3.56, 10.24], "O31": [8.97, 1.29, 6.09], "O34": [0.31, 2.57, 6.9], "O40": [5.59, 5.2, 2.38], "O44": [3.33, 6.54, 7.18], "O49": [5.88, 7.85, 8.58], "O51": [1.71, 4.56, -0.37], "O53": [1.52, 4.75, 8.18], "O57": [5.63, 6.66, 11.14], "O65": [6.86, 9.19, 10.76], "O76": [9.87, 4.71, 0.18], "O78": [7.28, 4.93, 8.7], "O87": [3.63, 3.97, 6.86], "O89": [3.96, 4.43, 0.45], "O93": [3.86, 4.93, 9.2], "O94": [2.21, 4.8, 2.4], "O96": [7.43, 10.24, 8.49], "O97": [6.21, 7.95, 1.82], "Si106": [9.71, 2.7, 6.35], "Si107": [3.0, 5.11, 7.77], "In112": [5.65, 5.91, 9.31]}}, {"charge": "0", "unpaired_electrons": 0, "lowest_of_the_charges_tried_at_fermi_levels": "above 0.71 eV and below 4.66 eV", "formation_energy_in_r2scan_ev": 4.62, "bonds_of_the_added_In": "O at 1.94, O at 2.02, O at 2.07, O at 2.10 Å", "unpaired_electrons_tried_in_either_method": [0], "starts": {"HSE06": 1, "r²SCAN": 10}, "largest_force_ev_per_angstrom": 0.022, "relaxed_positions_of_atoms_that_moved_over_0.15_angstrom": {"Al4": [9.79, 5.82, 1.65], "Al7": [1.03, 3.08, 8.43], "Al18": [8.65, 5.97, 7.94], "Al23": [7.23, 8.58, 8.09], "Al24": [7.64, 3.07, 8.59], "Al26": [3.3, 3.59, 10.25], "O31": [9.51, 0.91, 5.56], "O34": [0.45, 2.31, 7.04], "O38": [10.11, 5.68, 8.91], "O39": [7.37, 1.92, 4.21], "O40": [5.53, 5.12, 2.37], "O43": [9.68, 3.5, 5.3], "O45": [8.75, 2.52, 7.45], "O48": [2.82, 0.09, 0.01], "O49": [5.87, 7.66, 8.48], "O51": [1.63, 4.66, -0.35], "O53": [1.47, 4.75, 8.23], "O56": [8.28, 6.63, 1.46], "O59": [9.47, 4.8, 3.0], "O60": [1.67, 9.13, 1.05], "O63": [0.12, 0.25, 1.87], "O68": [3.76, 10.09, 2.12], "O72": [9.2, 0.36, 3.13], "O76": [9.81, 4.72, 0.23], "O78": [7.41, 4.85, 8.54], "O82": [8.73, 7.7, 8.58], "O84": [0.59, 0.8, 10.28], "O85": [4.74, 2.59, 10.71], "O86": [8.78, 9.36, 1.59], "O87": [3.53, 3.99, 6.82], "O88": [7.29, 10.57, 4.93], "O89": [3.9, 4.45, 0.46], "O91": [6.13, 2.23, 8.53], "O93": [3.87, 4.89, 9.16], "O94": [2.17, 4.76, 2.42], "O96": [7.27, 10.25, 8.54], "Si98": [10.41, 3.99, 3.99], "Si102": [5.37, 1.48, 9.69], "Si105": [8.34, 0.69, 4.51], "Si106": [9.86, 2.27, 6.35], "Si107": [2.95, 5.11, 7.77], "Si108": [9.86, 10.15, 2.43], "In112": [5.7, 5.87, 9.21]}}, {"charge": "−1", "unpaired_electrons": 1, "carriers": "on or beside the defect", "lowest_of_the_charges_tried_at_fermi_levels": "above 4.66 eV and below 4.90 eV", "formation_energy_in_r2scan_ev": 8.28, "correction_included_in_hse06_ev": 0.13, "bonds_of_the_added_In": "O at 2.10, O at 2.11, O at 2.24, O at 2.34 Å", "atoms_with_most_spin": [{"atom": "In112", "spin": 0.5}, {"atom": "O78", "spin": 0.13, "from_the_added_atom_angstrom": 2.3, "bonds": "Al at 1.73, Al at 1.75, In at 2.34 Å"}, {"atom": "O49", "spin": 0.11, "from_the_added_atom_angstrom": 2.1, "bonds": "Al at 1.72, Al at 1.97, In at 2.11 Å"}], "unpaired_electrons_tried_in_either_method": [1], "starts": {"HSE06": 1, "r²SCAN": 18}, "largest_force_ev_per_angstrom": 0.041, "relaxed_positions_of_atoms_that_moved_over_0.15_angstrom": {"Al4": [9.74, 5.8, 1.71], "Al7": [1.01, 3.07, 8.44], "Al13": [10.38, 7.49, 9.27], "Al16": [-0.3, 4.79, 10.37], "Al18": [8.73, 5.99, 7.85], "Al23": [7.17, 8.64, 8.2], "Al24": [7.73, 3.04, 8.55], "Al25": [5.53, 8.21, 10.96], "Al26": [3.34, 3.61, 10.23], "O31": [9.6, 0.87, 5.44], "O32": [2.41, 2.42, 9.36], "O34": [0.47, 2.15, 7.11], "O37": [8.53, 6.39, 6.18], "O38": [10.17, 5.75, 8.89], "O41": [2.54, 6.76, 0.9], "O43": [9.73, 3.47, 5.42], "O45": [8.78, 2.24, 7.48], "O48": [2.85, 0.07, 0.01], "O49": [5.79, 8.03, 9.02], "O51": [1.53, 4.73, -0.33], "O53": [1.38, 4.69, 8.0], "O56": [8.23, 6.59, 1.52], "O57": [5.58, 6.4, 10.94], "O59": [9.46, 4.79, 3.08], "O60": [1.69, 9.12, 1.04], "O65": [6.87, 9.36, 10.97], "O66": [8.99, 0.13, 10.61], "O67": [-0.05, 2.84, 3.34], "O68": [3.8, 10.03, 2.07], "O72": [9.13, 0.3, 3.08], "O76": [9.77, 4.73, 0.26], "O78": [7.63, 4.78, 8.43], "O79": [7.8, 7.86, 3.96], "O82": [8.68, 7.71, 8.57], "O83": [-0.29, 3.24, 9.56], "O85": [4.78, 2.64, 10.69], "O86": [8.82, 9.27, 1.58], "O87": [3.63, 4.01, 6.87], "O88": [7.32, 10.54, 5.05], "O89": [3.81, 4.36, 0.49], "O91": [6.19, 2.23, 8.51], "O93": [3.64, 4.99, 9.22], "O94": [2.1, 4.74, 2.43], "O95": [0.85, 4.93, 4.58], "O96": [7.34, 10.33, 8.57], "O97": [6.11, 7.89, 1.52], "Si98": [10.4, 3.97, 4.06], "Si99": [7.41, 10.6, 10.15], "Si105": [8.33, 0.64, 4.5], "Si106": [9.9, 2.14, 6.37], "Si107": [2.89, 5.1, 7.76], "Si108": [9.83, 10.11, 2.43], "In112": [5.65, 5.93, 8.89]}}, {"charge": "−2", "unpaired_electrons": 0, "carriers": "on or beside the defect", "lowest_of_the_charges_tried_at_fermi_levels": "above 4.90 eV", "formation_energy_in_r2scan_ev": 12.3, "correction_included_in_hse06_ev": 0.81, "bonds_of_the_added_In": "O at 2.14, O at 2.20, O at 2.33, Al at 2.97 Å", "other_minima": [{"uncorrected_energy_over_this_in_hse06_ev": 0.94, "unpaired_electrons": 2, "carriers": "some trapped elsewhere in the film"}], "unpaired_electrons_tried_in_either_method": [0, 2], "starts": {"HSE06": 2, "r²SCAN": 30}, "largest_force_ev_per_angstrom": 0.018, "relaxed_positions_of_atoms_that_moved_over_0.15_angstrom": {"Al2": [3.73, 11.0, 7.38], "Al4": [9.71, 5.74, 1.76], "Al13": [10.32, 7.47, 9.25], "Al18": [8.62, 5.89, 7.8], "Al20": [1.68, 6.13, 3.69], "Al23": [7.12, 8.59, 8.23], "Al24": [7.91, 2.78, 8.38], "Al25": [5.49, 8.23, 10.93], "Al26": [3.47, 3.61, 10.17], "Al27": [5.81, 2.2, 3.69], "O30": [2.75, 8.96, 6.69], "O31": [9.74, 0.8, 5.32], "O32": [2.46, 2.43, 9.38], "O34": [0.65, 2.13, 7.09], "O37": [8.59, 6.51, 6.15], "O38": [10.08, 5.74, 8.93], "O39": [7.42, 1.87, 4.22], "O41": [2.54, 6.74, 0.92], "O43": [9.8, 3.32, 5.49], "O44": [3.25, 6.52, 7.12], "O45": [9.05, 1.71, 7.62], "O46": [6.77, 8.38, 6.33], "O48": [2.82, 0.06, 0.02], "O49": [5.69, 8.1, 9.07], "O50": [2.05, 10.45, 4.32], "O51": [1.48, 4.77, -0.31], "O53": [1.46, 4.74, 8.04], "O56": [8.21, 6.56, 1.59], "O57": [5.52, 6.44, 11.01], "O58": [0.4, 6.81, 2.25], "O59": [9.45, 4.75, 3.17], "O60": [1.69, 9.09, 1.11], "O63": [0.11, 0.22, 1.85], "O64": [6.33, 10.9, 2.2], "O65": [6.88, 9.35, 11.02], "O66": [9.0, 0.12, 10.61], "O67": [-0.06, 2.81, 3.31], "O68": [3.8, 10.08, 2.09], "O72": [9.11, 0.27, 3.02], "O76": [9.75, 4.71, 0.28], "O78": [8.1, 4.29, 7.71], "O79": [7.83, 7.97, 3.98], "O82": [8.65, 7.71, 8.57], "O83": [-0.25, 3.24, 9.53], "O84": [0.64, 0.82, 10.26], "O86": [8.89, 9.21, 1.55], "O87": [3.66, 3.96, 6.91], "O89": [3.79, 4.31, 0.47], "O92": [10.48, 9.24, 3.54], "O93": [3.77, 5.02, 9.22], "O94": [2.11, 4.72, 2.42], "O95": [0.87, 4.86, 4.58], "O96": [7.33, 10.28, 8.59], "O97": [6.12, 7.92, 1.6], "Si98": [10.4, 3.89, 4.12], "Si103": [7.43, 7.13, 5.27], "Si105": [8.4, 0.63, 4.48], "Si106": [10.05, 1.96, 6.4], "Si107": [2.98, 5.11, 7.78], "Si108": [9.87, 10.09, 2.4], "In112": [5.9, 5.92, 8.97]}}], "notes_on_the_results": {"warnings": ["HSE06 often shares a hole between two O in silica, as at five of our six sites of Al there, where spin resonance finds it on one."]}}